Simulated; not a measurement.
{"formula": "Zr4ZnAs", "space_group": "P4/mcc", "property": "plasma frequency and Fermi velocity", "method": {"name": "r²SCAN", "program": "The DFT code and BoltzTraP2 26.3.1", "known_error": "In our tests on 28 metals, its plasma frequencies missed the measured ones by 13% in the median and were mostly too high, most of all in the magnets Fe and FeSn, at 1.7 and 2.6 times the measured."}, "notes": ["BoltzTraP2 interpolated the bands from 1440 irreducible k-points. The sums over the Fermi surface are at 300 K, without spin–orbit coupling. The plasma frequency is Drude's, unscreened. All electrons are taken to have one mean free path λ, which isn't calculated. Correlations that make electrons heavier are left out."], "values": {"plasma_frequency_eV": 3.13, "rms_fermi_velocity_1e5_m_per_s": 3.06, "resistivity_times_mean_free_path_1e-16_ohm_m2": 16.6, "lowest_plasma_frequency_eV": 2.95, "highest_plasma_frequency_eV": 3.45, "resistivity_times_mean_free_path_along_best_axis_1e-16_ohm_m2": 15.7, "resistivity_times_mean_free_path_along_worst_axis_1e-16_ohm_m2": 17.1}, "structure": {"cell": {"a": 6.591, "c": 5.504}, "sites": [["Zr", "8m", 0.1556, 0.3473, 0], ["Zn", "2a", 0, 0, 0.25], ["As", "2c", 0.5, 0.5, 0.25]], "relaxed_in": "r²SCAN", "starting_structure": "a calculated one from the Alexandria database"}, "ground_state": {"method": "r²SCAN", "program": "dft", "energy_above_hull_meV_per_atom": 52, "magnetic_order": "none"}, "notes_on_the_results": {"notes": ["The plasma frequency is 2.95 eV in the ab plane and 3.45 along c, with a root mean square of 3.13. On their own k-mesh, these sums have 0.80 states per eV and atom at the Fermi level.", "The resistivity times λ is 17.1 × 10⁻¹⁶ Ω m² in the ab plane and 15.7 along c, with a harmonic mean of 16.6."]}, "run_times": {"this_property": ["r²SCAN single point with band energies (12 atoms, 180 k-points, bands at 42 k-points): 18 s on 4 vCPUs (AMD EPYC).", "r²SCAN single point with band energies, 8 runs (12 atoms, 180 k-points): from 9 s (bands at 96 k-points) to 44 s (bands at 1,440 k-points) on 16 vCPUs, summing to 2.9 min.", "BoltzTraP2, band interpolation and Boltzmann transport, 5 runs (12 atoms): from 3 s (8 bands, 42 irreducible k-points) to 18 s (10 bands, 1,440 irreducible k-points) on 4 vCPUs (Intel Xeon), summing to 36 s.", "Together these used 50 vCPU-minutes."]}}